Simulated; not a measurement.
{"formula": "Cu2HgSnTe4", "space_group": "I-42m", "property": "point defect", "of": {"defect": "Li on Hg's site"}, "method": {"name": "r²SCAN+rVV10 supercell at one k-point, searched from several starting structures in PBEsol, corrected for its size, and set against HSE06's band edges", "program": "VASP 6.6.1, with our DFT code for the band edges and the permittivity, and pydefect 0.10.1 for the correction", "known_error": "Twenty-four acceptors' levels were 0.26 eV from measured ones on average, and mostly too deep; formation energies were 0.5 eV off for Schottky and Frenkel pairs, nearly all in halides, and a like calculation of neutral oxygen vacancies was 0.8 eV off; those tests had no host whose gap r²SCAN closes."}, "notes": ["Charges from +1 to −1 were calculated, in a supercell of 48 atoms whose images lie 11.6 Å apart. There, at one mean-value k-point, away from Γ, VASP relaxed six defect structures with PBEsol, and then, with r²SCAN+rVV10, the best at each charge that the defect held. A relaxation stops, often at its first step in the second functional, once it is predicted to gain under 4 meV more in the first or 8 meV in the second, and that gain is counted. One that runs out of steps may have up to 50 meV left. The size correction (after Kumagai and Oba) uses a static permittivity of 13.0 to 14.7 by axis, from our DFT code's perturbation theory with r²SCAN. That functional gives this crystal next to no gap, so the permittivity is a rough one, from a coarse k-mesh that avoids the points of high symmetry, and with the response to a field in HSE06.", "The remaining notes are on the crystal's structure and ground state.", "r²SCAN+rVV10 puts Cu's and Ag's filled d levels too high, so such a compound's gap is typically 0.6 to 1.1 eV too narrow, and can close."], "caution": "Some of these results are doubtful; see the notes after them.", "values": {"host_band_gap_eV": 0.39, "stable_charges": [0, -1], "transition_levels": [{"charges": "0/-1", "above_valence_band_eV": 0.03, "below_conduction_band_eV": 0.36, "kind": "shallow acceptor"}], "formation_energy_with_fermi_level_at_valence_band_top_eV": {"0": 0.39, "-1": 0.41}, "formation_energy_with_fermi_level_in_mid_gap_eV": 0.22, "growth_for_these_energies": {"favours_the_defect": "most", "chemical_potentials_from_elements_at_0_K_eV": {"Li": -1.73, "Hg": -0.25}, "in_equilibrium_with": ["solid HgTe from the Materials Project", "solid Cu₅Sn₂Te₇ from the Materials Project", "solid Li₂Te from the Materials Project", "solid Sn₄Te₅ (structure by analogy)"]}}, "structure": {"cell": {"a": 6.22, "c": 12.295}, "sites": [["Cu", "4d", 0, 0.5, 0.25], ["Hg", "2a", 0, 0, 0], ["Sn", "2b", 0, 0, 0.5], ["Te", "8i", 0.2476, 0.2476, 0.3574]], "relaxed_in": "r²SCAN+rVV10", "starting_structure": "a calculated one from the Materials Project"}, "ground_state": {"method": "r²SCAN+rVV10", "program": "our DFT code", "energy_above_hull_meV_per_atom": 2, "magnetic_order": "none"}, "notes_on_the_results": {"notes": ["Aligned by the mean electrostatic potential, HSE06's valence-band top lies 0.36 eV below r²SCAN+rVV10's, and its conduction-band bottom 0.12 eV above r²SCAN+rVV10's, whose bands overlap by 0.10 eV with the supercell's settings. Since its bands meet or nearly do, r²SCAN+rVV10's edges needn't be the same states as HSE06's, so whatever rests on them is rough. Spin–orbit coupling is left out, and may narrow that gap by up to a few tenths of an eV. Unless it is said below, a deep level stays put while those edges move, so its depth changes by that edge's shift.", "The level (0/−1) is shallow: no deeper state of its hole was found by a search that began in PBEsol, and a hydrogen-like model with a calculated band mass of 0.36 free-electron masses binds it by roughly 0.025 eV.", "At a charge of −1, it has 4 Te at 2.75 Å, where Hg had 4 Te at 2.83 Å.", "These energies put the crystal 2 meV per atom above its competing phases of other formulas, which is within the functional's error, so it is taken as level with them, which narrows the chemical potentials' range or fixes them.", "Places off the site weren't searched at a charge of −1, and so small an ion may lie lower at one. With so narrow a gap in r²SCAN the bands are far from parabolic, so the band mass is rough, and so is a shallow level's depth. Only the nearest neighbours are listed, so longer bonds may be left out."]}, "run_times": {"this_property": ["Our DFT code, r²SCAN single point, 2 runs (8 atoms): 10 s (36 k-points) and 32 s (392 k-points) on 4 vCPUs (Intel Xeon).", "Our DFT code, r²SCAN single point with band energies, 2 runs (8 atoms, 200 k-points): 13 s (bands at 100 k-points) and 20 s (bands at 301 k-points) on 16 vCPUs (AMD EPYC).", "Our DFT code, r²SCAN single point with band energies, 2 runs (8 atoms): 13 s (75 k-points, bands at 4 k-points) and 23 s (200 k-points, bands at 7 k-points) on 4 vCPUs (Intel Xeon).", "Our DFT code, HSE06 single point with band energies, 2 runs (8 atoms, 75 k-points): 35 s (bands at 1 k-point) and 80 s (bands at 3 k-points) on 16 vCPUs (AMD EPYC).", "Our DFT code, HSE06 single point (8 atoms, 75 k-points): 46 s on 16 vCPUs (AMD EPYC).", "Our DFT code, r²SCAN DFPT permittivity and Born charges with their ground state, stopped by an error (8 atoms, 32 k-points): 15 s on 16 vCPUs (AMD EPYC).", "Our DFT code, HSE06 DFPT permittivity and Born charges with their ground state (8 atoms, 32 k-points): 32 min on 16 vCPUs (AMD EPYC).", "Our DFT code, r²SCAN DFPT Γ-point phonons with their ground state (8 atoms, 32 k-points): 43 min on 4 vCPUs (Intel Xeon).", "pydefect, finite-size charge corrections, 5 runs: 2 to 3 s each on 4 vCPUs (AMD EPYC), summing to 12 s.", "Its runs, timed or not, include those on the perfect crystal, and any on an element, but not those behind its hull of competing phases."]}}